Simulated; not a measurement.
{"material": "amorphous SiO₂/largely crystalline HfO₂ with an oxide layer of 50% Ga and 50% Sn", "family": "dipole layers between amorphous silica and largely crystalline hafnia", "design": {"dopant": "Sn", "codopant": "Ga", "share": 50}, "added_cations_1e14_per_cm2": {"Ga": 3.63, "Sn": 3.63}, "method": "Learned potentials made this structure. NEP89 quenched the two films, and PET-MAD relaxed them, and then, with every mass set to 25 u, melted the middle of the stack at 5000 K, held it at 3200 K for 4.5 ps, cooled it to 1400 K in 9 ps and then to 100 K, and relaxed it. r²SCAN at 500 eV (PAW, Γ point, dipole correction) then relaxed it for up to 12 steps, towards 0.12 eV/Å. Atoms tagged 0 stayed where the potentials put them, and those tagged 2 moved as one body. The undoped stacks' and crystalline oxides' values were calculated beforehand in the DFT code, with the same PAW files. A threshold shift is the vacuum step of a blank, which is the same stack with a layer of HfO₂, less this stack's.", "check_against_measurements": "This method missed its check: for six elements, differences between mean shifts were 0.32 V off, where 0.25 was allowed and predicting no change gives 0.44. That supports a large change's direction, and not its size. The other quantities are unchecked. No measured shift was compared for Ga. No measured shift was compared for Sn.", "limits": "There is no silicon channel, gate metal or fixed charge, and the layer was put at the interface by hand. The potentials have no explicit long-range electrostatics. PET-MAD's energies favour large dipoles more than r²SCAN's do, so it probably exaggerates differences between layers. The slab's free faces can set its gap. The melt's height is fixed by an assumed volume for each oxide, which the added thickness mostly repeats.", "note": "This is one small glass. Its step scatters from glass to glass by 0.6 to 1.2 V, depending on the layer, so only the mean of many is a prediction. A state's shares are as the DFT code divides it among the atoms, and another division would give other shares.", "zero_of_the_shifts": "The blank only adds HfO₂ to HfO₂, which should shift nothing, yet its vacuum step lies 0.26 ± 0.05 V from that of the stack with no layer, for an unknown cause. So the zero of these shifts is unsure by about that much, and those from the blank were mostly more negative than the measured ones.", "threshold_shift_of_all_cells_V": {"mean": 0.035, "standard_error": 0.071, "cells": 122, "mean_from_the_stack_with_no_layer": 0.296}, "r2SCAN": {"vacuum_step_hafnia_less_silica_eV": -2.395, "slab_gap_eV": 2.204, "highest_filled_state_shares": {"O": 0.95, "Si": 0.04, "Hf": 0.0, "Sn": 0.0, "Ga": 0.01}, "lowest_empty_state_shares": {"O": 0.57, "Si": 0.01, "Hf": 0.06, "Sn": 0.32, "Ga": 0.03}, "threshold_shift_V": 0.604, "largest_force_left_eV_per_angstrom": 0.081, "dopants": {"Ga": {"effective_coordination_number": 4.32, "oxygen_bond_angstrom": 1.873, "share_of_its_oxygens_on_Si": 0.31, "share_of_its_oxygens_on_Hf": 0.56}, "Sn": {"effective_coordination_number": 4.55, "oxygen_bond_angstrom": 2.008, "share_of_its_oxygens_on_Si": 0.2, "share_of_its_oxygens_on_Hf": 0.75}}, "Si_O_Si_bridges": 42, "oxygens_on_one_Si": 12, "O_O_bonds": 0}, "structure_from_the_learned_potentials": {"cell_angstrom": [10.5, 10.5, 29.0], "elements": "O O Si O Si O Si O O O O Si O Si O O Si O O O O O O Si O O O O Si O O O Si Si Si O O Si O O Si O Si O O Si Si O O Si O Si Si O Si Si O O O O O O O O O O O Si O O Si Si Hf O O Hf O Hf Hf O O O O O O Hf O Hf O O O O O Hf Hf O Hf Hf O O Hf Hf O O Hf Hf Hf O O Hf O Hf O O O O O O Hf Hf O O O Hf O Hf O O O O O O O O O O O O Hf O O O Hf Hf O O Sn Ga Ga O Sn O O O O O Ga Ga O O O O O Sn O Sn", "tags": "1110001100010010101011111100111101111010010011000101000010111001101101012222221122122222112122221221112112112121112222121212112111211111211211211111111111111111111111", "positions_angstrom": [[6.803, 2.411, 10.311], [4.906, 4.05, 9.592], [1.506, 6.072, 10.516], [10.055, 2.446, 8.978], [4.059, 4.326, 6.028], [10.076, 6.903, 7.82], [2.931, 7.364, 12.828], [8.206, 0.946, 12.706], [9.13, 8.247, 5.941], [6.52, 6.773, 7.783], [8.006, 0.011, 5.873], [4.746, 8.93, 10.685], [5.602, 4.932, 5.962], [1.937, 6.441, 5.72], [1.162, 7.457, 9.758], [5.473, 0.71, 6.611], [7.087, 5.365, 12.145], [7.048, 4.171, 8.015], [7.09, 6.978, 12.104], [9.766, 10.467, 7.726], [8.931, 0.394, 10.178], [5.532, 7.836, 9.809], [3.717, 9.625, 9.619], [3.203, 0.671, 9.434], [4.095, 1.626, 10.327], [9.615, 6.58, 11.738], [3.003, 5.303, 5.182], [2.064, 6.485, 7.346], [9.105, 0.028, 11.724], [9.914, 7.112, 14.288], [2.148, 3.259, 9.259], [8.387, 4.991, 13.215], [3.913, 1.186, 6.455], [8.395, 7.612, 11.34], [6.506, 3.806, 9.568], [3.275, 6.305, 14.013], [2.941, 5.585, 9.954], [9.46, 9.825, 6.236], [7.193, 4.893, 10.617], [7.665, 1.368, 8.068], [1.809, 9.397, 5.978], [8.136, 7.776, 9.751], [6.841, 5.403, 6.96], [6.835, 9.361, 7.987], [8.701, 9.01, 12.021], [0.648, 3.286, 9.884], [6.793, 7.977, 8.842], [0.389, 10.054, 5.452], [3.007, 0.001, 5.745], [3.647, 1.856, 13.536], [3.948, 2.685, 5.736], [3.405, 4.296, 9.087], [1.074, 7.456, 8.181], [0.328, 6.162, 5.415], [9.141, 1.09, 8.742], [9.542, 6.713, 6.293], [7.68, 0.272, 15.908], [3.537, 4.511, 7.509], [2.481, 1.228, 12.635], [5.12, 1.734, 12.983], [0.419, 4.886, 10.185], [3.166, 1.264, 7.9], [1.465, 8.93, 7.54], [0.639, 2.605, 11.36], [4.034, 8.008, 11.856], [2.218, 7.992, 5.216], [0.17, 0.132, 12.141], [9.834, 5.898, 13.227], [8.254, 5.712, 6.18], [1.7, 0.617, 10.084], [6.946, 0.243, 7.117], [1.282, 1.129, 11.56], [9.724, 8.934, 23.38], [2.721, 2.437, 21.812], [7.97, 4.841, 23.807], [7.973, 1.027, 22.292], [9.719, 2.439, 21.809], [4.472, 1.027, 22.295], [2.123, 4.869, 14.787], [6.117, 8.926, 18.685], [2.721, 7.685, 21.795], [0.972, 10.079, 23.812], [0.539, 7.594, 18.031], [7.976, 10.083, 23.813], [9.723, 5.158, 21.992], [6.223, 8.936, 23.384], [6.221, 10.412, 22.003], [0.974, 6.273, 22.275], [10.414, 0.879, 14.866], [9.597, 5.53, 18.487], [4.469, 10.082, 23.818], [5.973, 6.337, 18.004], [9.728, 7.685, 21.792], [2.723, 3.69, 23.393], [6.222, 3.694, 23.388], [7.97, 2.397, 23.764], [1.114, 5.492, 18.139], [9.721, 3.691, 23.391], [9.724, 10.412, 21.997], [3.644, 9.285, 19.6], [4.403, 5.234, 18.485], [9.871, 0.36, 19.667], [4.474, 2.395, 23.768], [3.573, 4.77, 16.554], [7.642, 5.077, 18.138], [0.972, 1.026, 22.291], [9.703, 7.492, 19.612], [4.447, 9.296, 16.534], [0.972, 7.637, 23.751], [4.538, 10.289, 18.274], [0.973, 4.835, 23.808], [0.046, 7.817, 16.027], [5.942, 4.68, 13.08], [6.236, 4.347, 19.526], [6.222, 5.158, 21.987], [7.975, 7.643, 23.746], [6.218, 2.438, 21.808], [2.724, 5.155, 21.995], [2.272, 7.96, 19.738], [7.973, 6.276, 22.273], [2.835, 6.599, 18.306], [4.474, 4.84, 23.809], [7.835, 6.647, 19.998], [2.722, 8.934, 23.383], [2.92, 1.139, 17.723], [0.93, 1.121, 16.439], [0.968, 2.392, 23.765], [4.498, 6.498, 20.186], [1.118, 1.277, 20.146], [5.677, 2.856, 15.783], [6.224, 7.688, 21.794], [3.403, 0.989, 15.002], [0.62, 9.13, 20.012], [8.752, 9.253, 19.082], [10.068, 0.951, 17.81], [4.472, 3.098, 18.359], [4.476, 7.642, 23.746], [4.528, 1.26, 20.084], [6.377, 2.371, 19.584], [2.722, 10.41, 21.999], [1.627, 3.01, 16.2], [6.272, 0.882, 17.972], [4.473, 6.274, 22.274], [3.726, 2.786, 16.434], [0.916, 6.373, 20.185], [1.366, 9.491, 16.164], [6.929, 4.142, 14.691], [8.706, 1.066, 14.406], [5.644, 1.332, 11.231], [7.695, 3.02, 18.026], [7.595, 9.504, 17.454], [8.032, 1.213, 20.169], [1.757, 6.606, 12.018], [7.539, 5.203, 16.183], [3.345, 3.312, 14.216], [0.527, 4.864, 13.593], [6.106, 7.383, 19.749], [7.152, 1.973, 16.598], [8.195, 2.674, 15.132], [2.336, 8.674, 13.648], [8.713, 8.133, 16.616], [5.772, 10.003, 11.288], [2.143, 4.034, 19.068], [2.78, 2.264, 19.626], [0.999, 5.943, 16.15], [3.103, 9.508, 15.184]]}, "structure_after_r2SCAN": {"cell_angstrom": [10.5, 10.5, 29.0], "elements": "O O Si O Si O Si O O O O Si O Si O O Si O O O O O O Si O O O O Si O O O Si Si Si O O Si O O Si O Si O O Si Si O O Si O Si Si O Si Si O O O O O O O O O O O Si O O Si Si Hf O O Hf O Hf Hf O O O O O O Hf O Hf O O O O O Hf Hf O Hf Hf O O Hf Hf O O Hf Hf Hf O O Hf O Hf O O O O O O Hf Hf O O O Hf O Hf O O O O O O O O O O O O Hf O O O Hf Hf O O Sn Ga Ga O Sn O O O O O Ga Ga O O O O O Sn O Sn", "tags": "1110001100010010101011111100111101111010010011000101000010111001101101012222221122122222112122221221112112112121112222121212112111211111211211211111111111111111111111", "positions_angstrom": [[6.784, 2.443, 10.328], [4.886, 4.058, 9.597], [1.494, 6.083, 10.51], [10.055, 2.446, 8.978], [4.059, 4.326, 6.028], [10.076, 6.903, 7.82], [2.855, 7.442, 12.824], [8.083, 0.999, 12.647], [9.13, 8.247, 5.941], [6.52, 6.773, 7.783], [8.006, 0.011, 5.873], [4.731, 8.97, 10.713], [5.602, 4.932, 5.962], [1.937, 6.441, 5.72], [1.16, 7.474, 9.763], [5.473, 0.71, 6.611], [6.968, 5.462, 12.106], [7.048, 4.171, 8.015], [7.03, 7.07, 12.075], [9.766, 10.467, 7.726], [8.918, 0.4, 10.174], [5.546, 7.893, 9.838], [3.711, 9.652, 9.635], [3.182, 0.69, 9.44], [4.058, 1.656, 10.342], [9.551, 6.622, 11.751], [3.003, 5.303, 5.182], [2.064, 6.485, 7.346], [9.054, 0.08, 11.728], [9.702, 7.183, 14.304], [2.127, 3.277, 9.245], [8.228, 5.062, 13.213], [3.913, 1.186, 6.455], [8.361, 7.674, 11.334], [6.484, 3.826, 9.56], [3.15, 6.458, 14.089], [2.929, 5.589, 9.961], [9.46, 9.825, 6.236], [7.128, 4.95, 10.602], [7.665, 1.368, 8.068], [1.809, 9.397, 5.978], [8.142, 7.808, 9.743], [6.841, 5.403, 6.96], [6.835, 9.361, 7.987], [8.675, 9.059, 12.037], [0.631, 3.315, 9.869], [6.793, 7.977, 8.842], [0.389, 10.054, 5.452], [3.007, 0.001, 5.745], [3.56, 1.985, 13.535], [3.948, 2.685, 5.736], [3.391, 4.307, 9.082], [1.074, 7.456, 8.181], [0.328, 6.162, 5.415], [9.141, 1.09, 8.742], [9.542, 6.713, 6.293], [7.462, 0.405, 15.875], [3.537, 4.511, 7.509], [2.44, 1.255, 12.648], [5.048, 1.894, 12.999], [0.396, 4.913, 10.176], [3.166, 1.264, 7.9], [1.465, 8.93, 7.54], [0.639, 2.655, 11.356], [3.996, 8.041, 11.871], [2.218, 7.992, 5.216], [0.106, 0.219, 12.181], [9.673, 5.959, 13.246], [8.254, 5.712, 6.18], [1.678, 0.628, 10.103], [6.946, 0.243, 7.117], [1.243, 1.167, 11.562], [9.463, 9.131, 23.362], [2.46, 2.634, 21.793], [7.708, 5.038, 23.789], [7.712, 1.224, 22.274], [9.458, 2.636, 21.79], [4.21, 1.224, 22.277], [1.972, 5.004, 14.793], [5.882, 9.069, 18.649], [2.46, 7.882, 21.777], [0.711, 10.276, 23.794], [0.325, 7.772, 18.014], [7.714, 10.28, 23.795], [9.462, 5.354, 21.974], [5.962, 9.133, 23.366], [5.96, 10.608, 21.984], [0.713, 6.469, 22.257], [10.187, 1.083, 14.856], [9.346, 5.738, 18.445], [4.208, 10.279, 23.799], [5.735, 6.483, 17.978], [9.466, 7.882, 21.774], [2.462, 3.887, 23.375], [5.961, 3.89, 23.37], [7.709, 2.594, 23.746], [0.873, 5.649, 18.136], [9.46, 3.888, 23.372], [9.463, 10.608, 21.978], [3.422, 9.422, 19.59], [4.153, 5.392, 18.457], [9.615, 0.538, 19.638], [4.213, 2.592, 23.75], [3.373, 4.902, 16.544], [7.407, 5.234, 18.095], [0.711, 1.223, 22.272], [9.455, 7.675, 19.582], [4.174, 9.417, 16.536], [0.711, 7.833, 23.732], [4.302, 10.421, 18.253], [0.712, 5.032, 23.79], [-0.168, 7.95, 16.007], [5.772, 4.845, 13.027], [6.03, 4.508, 19.52], [5.961, 5.355, 21.969], [7.714, 7.84, 23.728], [5.956, 2.635, 21.79], [2.463, 5.352, 21.976], [2.014, 8.138, 19.712], [7.712, 6.473, 22.255], [2.587, 6.741, 18.307], [4.213, 5.036, 23.791], [7.587, 6.835, 19.989], [2.461, 9.13, 23.365], [2.688, 1.281, 17.716], [0.71, 1.26, 16.413], [0.707, 2.589, 23.747], [4.257, 6.663, 20.17], [0.86, 1.472, 20.125], [5.466, 3.026, 15.778], [5.963, 7.885, 21.776], [3.306, 1.118, 15.007], [0.364, 9.309, 19.988], [8.501, 9.434, 19.042], [9.842, 1.103, 17.779], [4.244, 3.254, 18.367], [4.215, 7.839, 23.728], [4.278, 1.421, 20.073], [6.128, 2.543, 19.556], [2.461, 10.607, 21.981], [1.447, 3.138, 16.177], [6.026, 1.025, 17.933], [4.212, 6.471, 22.255], [3.53, 2.91, 16.433], [0.663, 6.551, 20.171], [1.15, 9.64, 16.067], [6.707, 4.273, 14.651], [8.483, 1.191, 14.361], [5.603, 1.392, 11.259], [7.452, 3.176, 17.988], [7.354, 9.641, 17.412], [7.78, 1.388, 20.149], [1.736, 6.597, 12.024], [7.299, 5.341, 16.144], [3.181, 3.435, 14.192], [0.37, 4.949, 13.624], [5.855, 7.537, 19.719], [6.936, 2.108, 16.566], [7.952, 2.794, 15.076], [2.205, 8.783, 13.562], [8.496, 8.277, 16.604], [5.706, 10.061, 11.374], [1.942, 4.204, 19.068], [2.537, 2.413, 19.599], [0.816, 6.087, 16.152], [2.912, 9.644, 15.113]]}, "run_times": ["melt and quench of 2 cells with the learned potential PET-MAD, 64 runs (166 atoms): 2,485 to 5,979 s each on 4 vCPUs (AMD EPYC, Intel Xeon).", "r²SCAN relaxation, 128 runs (166 atoms): 150 to 1,558 s each on 16 vCPUs (AMD EPYC, Intel Xeon).", "HSE06 single point, 4 runs (166 atoms): 434 to 637 s each on 16 vCPUs (AMD EPYC)."]}